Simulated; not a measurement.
{"formula": "ScNiBi", "space_group": "F-43m", "property": "Raman spectrum", "method": {"name": "harmonic modes at Γ, from force constants, Born charges and Raman tensors by perturbation theory in r²SCAN, with Placzek's formula for a powder's areas at 532 nm and 300 K, off resonance", "program": "The DFT code, with our own scripts for the modes, their symmetries and their areas", "known_error": "In our tests on 40 insulators, half of 110 measured Raman lines were met within 1.4%, and nine in ten within 7%."}, "notes": ["Strongest means of largest area. Widths aren't calculated, and a narrow line may stand taller.", "Only a few kinds of bond are examined in naming a mode's motion, so it may also stretch others.", "The vibrations are calculated without spin–orbit coupling, which can shift them with such heavy atoms.", "The remaining notes are on the crystal's structure and ground state.", "Without spin–orbit coupling, the gap in r²SCAN of a compound of Pb, Bi or Po can be far wider than the real one, as it is in PbTe and Bi₂Te₃."], "caution": "Some of these results are doubtful; see the notes after them.", "values": {"lines_allowed_by_symmetry": 2, "strongest_line_cm-1": null, "strongest_line_percent_of_area": null, "strongest_line_efficiency_1e-9_per_cm_per_sr": null, "total_efficiency_1e-9_per_cm_per_sr": null, "lines": [{"frequency_cm-1": 177, "symmetry": "T2", "area_percent_of_strongest": null, "kinetic_energy_and_motion": "Ni 57%, Bi 31%; stretches Ni–Bi"}, {"frequency_cm-1": 221, "symmetry": "T2", "area_percent_of_strongest": null, "kinetic_energy_and_motion": "Sc 74%, Ni 24%"}], "optical_modes_by_where_symmetry_allows_them": {"Raman and infrared": "2T2"}, "mean_electronic_permittivity": 19.56}, "structure": {"cell": {"a": 6.21}, "sites": [["Sc", "4a", 0, 0, 0], ["Ni", "4c", 0.25, 0.25, 0.25], ["Bi", "4b", 0.5, 0.5, 0.5]], "relaxed_in": "r²SCAN", "starting_structure": "a calculated one from the Materials Project"}, "ground_state": {"method": "r²SCAN", "program": "dft", "energy_above_hull_meV_per_atom": 0, "magnetic_order": "none"}, "notes_on_the_results": {"notes": ["In r²SCAN the crystal has almost no gap, so any laser would be in resonance. So the lines' areas are unsettled, and nothing that rests on them counts as a value.", "By the unsettled areas, the line of largest area, at 177 cm⁻¹ and of symmetry T2, has an efficiency of 15003 × 10⁻⁹ per cm and steradian, and 80% of the area of all the transverse lines. Together, they have 18847 × 10⁻⁹ per cm and steradian.", "With a least direct gap of only 1.13 eV in r²SCAN, the Raman strengths are rough, and in our test a gap of 1.2 eV gave ZnO the wrong strongest line. They grow fast as a gap narrows, so any error in the gap shows in them, and a laser of 2.33 eV that is near the real gap, or above it, gives other strengths, by resonance.", "Polar modes are given at their transverse frequencies, with only the Raman area that is scattered within about 15 cm⁻¹ of those. Their longitudinal and oblique waves scatter at other frequencies, up to 239 cm⁻¹, and are left out of the lines, the total and the shares.", "A separate calculation of its harmonic spectrum, by frozen waves, found no imaginary mode at its own wavevectors."]}, "run_times": {"this_property": ["r²SCAN DFPT Γ-point phonons, permittivity and Born charges with their ground state (3 atoms, 7×7×7 k-mesh, further k-points of its own for the field's response): 20 s on 4 vCPUs (AMD EPYC).", "r²SCAN DFPT Raman tensors and χ⁽²⁾ with their ground state (3 atoms, 6×6×6 k-mesh, 9×9×9 k-mesh for the density and further k-points of its own for the field's response): 19 s on 16 vCPUs (AMD EPYC).", "Together these used 6.4 vCPU-minutes."]}}